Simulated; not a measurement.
{"formula": "Cs3RbTl2H6", "space_group": "P-3m1", "property": "effective masses", "method": {"name": "r²SCAN+rVV10 without spin–orbit coupling or phonons, as the bare bands' conductivity masses, averaged over each edge's carriers at 300 K", "program": "The DFT code and BoltzTraP2 26.3.1", "known_error": "In our tests against HSE06 with spin–orbit coupling, r²SCAN's mean masses were 8% off for the electrons of 12 semiconductors and 13% off for the holes of nine, which were mostly too light."}, "notes": ["A carrier's mass is the harmonic mean over directions.", "The distance to the next band is the least at one k-point, among the states within 0.1 eV of the edge.", "Spin–orbit coupling on its heavy atoms can change the masses markedly.", "The remaining notes are on the crystal's structure and ground state.", "The gap in r²SCAN+rVV10 is typically 20 to 30% too narrow, by our tests."], "values": {"electron_mass_mₑ": 0.39, "electron_masses_by_direction_mₑ": {"in the ab plane": 0.38, "along c": 0.42}, "electron_density_of_states_mass_mₑ": 0.6, "effective_density_of_conduction_states_at_300_K_per_cm3": 1.2e+19, "conduction_bottom_at": "K", "distance_to_the_next_conduction_band_eV": 1.13, "hole_mass_mₑ": 0.54, "hole_masses_by_direction_mₑ": {"in the ab plane": 0.91, "along c": 0.3}, "hole_density_of_states_mass_mₑ": 0.57, "effective_density_of_valence_states_at_300_K_per_cm3": 1.1e+19, "valence_top_at": "Γ", "distance_to_the_next_valence_band_eV": 1.23}, "structure": {"cell": {"a": 6.546, "c": 8.206}, "sites": [["Cs", "1a", 0, 0, 0], ["Cs", "2d", "1/3", "2/3", 0.3324], ["Rb", "1b", 0, 0, 0.5], ["Tl", "2d", "1/3", "2/3", 0.8486], ["H", "6i", 0.1915, 0.8085, 0.7011]], "relaxed_in": "r²SCAN+rVV10", "starting_structure": "a calculated one from the Alexandria database"}, "ground_state": {"method": "r²SCAN+rVV10", "program": "dft", "energy_above_hull_meV_per_atom": 0, "magnetic_order": "none"}, "run_times": {"this_property": ["r²SCAN+rVV10 single point with band energies (12 atoms, 36 k-points, bands at 31 k-points): 28 s on 4 vCPUs (Intel Xeon).", "r²SCAN+rVV10 single point with band energies, 5 runs (12 atoms, 36 k-points): from 5 s (bands at 40 k-points) to 11 s (bands at 320 k-points) on 16 vCPUs, summing to 43 s.", "BoltzTraP2, band interpolation and Boltzmann transport (12 atoms, 4 bands, 329 irreducible k-points): 11 s on 4 vCPUs (Intel Xeon).", "Together these used 14 vCPU-minutes."]}}